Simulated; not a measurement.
{"formula": "Cs2Rb3InCl6", "space_group": "C2/m", "property": "refractive index and optical absorption", "method": {"name": "r²SCAN+rVV10 by independent particles, moved to HSE06's gap, without excitons, local fields, phonons or spin–orbit coupling", "program": "dft", "known_error": "In our tests on 54 crystals with direct gaps over 1.2 eV, it missed the refractive index measured below the gap by 3% on average, while Abbe numbers were about a quarter too high, and absorption near the edge was often only half the measured."}, "notes": ["The onsets rest on HSE06's gap, which is too narrow in such halides, and leave out excitons, which lower a real edge and so take back part of that error. In our tests on five, that gap lay from 1.5 eV under the measured edge of absorption to 0.3 above it.", "Coordinates of k are in the reciprocal axes of the conventional cell.", "The remaining notes are on the crystal's structure and ground state.", "The gap of a halide in r²SCAN+rVV10 is typically 25 to 35% too narrow, by our tests."], "values": {"refractive_index_at_long_wavelengths": 1.66, "electronic_permittivity": 2.76, "refractive_index_at_589_nm": 1.7, "birefringence_at_long_wavelengths": 0.004, "birefringence_at_589_nm": 0.004, "abbe_number": 27, "onset_of_direct_absorption_at_1_per_μm_eV": 4.54, "onset_above_band_gap_eV": 0.14, "onset_of_direct_absorption_at_10_per_μm_eV": 4.81, "direct_absorption_at_589_nm_per_μm": 0, "efficiency_of_an_ideal_solar_cell_0.5_μm_thick_by_direct_absorption_percent": 0.0}, "structure": {"cell": {"a": 20.498, "b": 4.683, "c": 9.421, "beta": 103.94}, "sites": [["Cs", "4i", 0.3353, 0, 0.1702], ["Rb", "2a", 0, 0, 0], ["Rb", "4i", 0.3325, 0, 0.6643], ["In", "2c", 0, 0, 0.5], ["Cl", "4i", 0.1629, 0, 0.0936], ["Cl", "4i", 0.1635, 0, 0.5692], ["Cl", "4i", 0.495, 0, 0.7416]], "relaxed_in": "r²SCAN+rVV10", "starting_structure": "a calculated one from the Alexandria database"}, "ground_state": {"method": "r²SCAN+rVV10", "program": "dft", "energy_above_hull_meV_per_atom": 58, "magnetic_order": "none"}, "notes_on_the_results": {"notes": ["Every transition is moved up by 0.63 eV, which makes the least direct gap 4.54 eV, as in HSE06. The band gap in HSE06 is 4.39 eV, and without phonons nothing is absorbed between the two.", "The transition across r²SCAN+rVV10's least direct gap, at the zone-boundary point k = (0, 0, 0.5), is allowed: its Kane energy 2|p|²/m is 1.47 eV, as a mean over polarisations.", "Some polarisation reaches 1 per μm at 4.54 eV, and at 4.89 eV all of them do, a spread of 0.35 eV. The first polarisation lies nearly perpendicular to the ab plane and the last at 17° from a, 68° apart.", "Up to 12 eV, the mean ε₂, smoothed by 0.1 eV, has peaks of 2.1 at 5.2 eV, 2.5 at 6.6 eV, 2.2 at 8.6 eV and 2.9 at 10.6 eV."]}, "run_times": {"this_property": ["HSE06 single point with band energies (12 atoms, 15 k-points, bands at 8 k-points): 10 s on 16 vCPUs (AMD EPYC).", "r²SCAN+rVV10 single point with independent-particle optics (12 atoms, 36 k-points, 125 bands, k·p interpolation between the k-points): 33 s on 4 vCPUs (AMD EPYC).", "r²SCAN+rVV10 single point with independent-particle optics (12 atoms, 36 k-points, 1 k-point for the optics, 35 empty bands): 39 s on 4 vCPUs (Intel Xeon).", "Together these used 7.5 vCPU-minutes."]}}